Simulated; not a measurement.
{"formula": "Ca3In2Ga2", "space_group": "C2/m", "property": "optical response and colour of a metal", "method": {"name": "r²SCAN", "program": "dft", "known_error": "In our tests on 21 metals, its reflectance near 633 nm missed the measured one by 4 percentage points in the median, but by 19 to 28 in copper, TiN and AuAl₂, and in an earlier test by 38 in VN."}, "notes": ["The spectrum is that of independent particles, without local fields or spin–orbit coupling. The free electrons' damping isn't calculated, but taken as 0.1 eV. The transitions between bands are smeared by 0.1 eV, and their lifetimes, which would smooth peaks and dips, are left out.", "A reflectance is a flat surface's at normal incidence, and the colour is that of its mirror reflection in daylight. They and ε are means over polarisations. The film is free-standing and has that mean ε, and the sunlight is AM1.5G. The sphere is far smaller than the wavelength, and a value for a range is a mean over photon energy.", "The lowest plasmon is taken as the first energy at which ε₁ rises through zero with an ε₂ under 2, or under 5 if that zero is sharp. The strongest peak of energy loss can lie far higher. Over 8 eV ε₁ often grazes zero, so the plasmon can be many eV wide, and another zero could have counted. Its energy hasn't been tested against measurement."], "values": {"unscreened_plasma_energy_of_free_electrons_eV": 3.37, "least_unscreened_plasma_energy_over_polarisations_eV": 1.75, "polarisation_of_plasmon_and_onset": "in the direction in which the crystal conducts best", "lowest_plasmon_eV": 11.46, "interband_onset_eV": null, "reflectance_percent": {"450 nm": 53, "550 nm": 54, "633 nm": 57, "650 nm": 57}, "permittivity_at_633_nm": {"ε1": -2.7, "ε2": 21}, "interband_ε2": {"0.5 eV": 24, "0.75 eV": 23, "1 eV": 25, "1.25 eV": 21, "1.5 eV": 22, "2 eV": 20, "3 eV": 8.3, "5 eV": 6.1}, "plasmonic_quality_−ε1/ε2_at_633_nm": 0.13, "colour_CIELAB": {"L*": 79, "a*": 1, "b*": 2, "C*": 2}, "sunlight_absorbed_by_an_opaque_piece_percent": 44, "daylight_through_a_10_nm_film_percent": 27, "width_of_hyperbolic_range_eV": 0.43, "absorption_of_a_small_sphere_in_water_um2_per_um3": {"400 to 700 nm": 22, "700 to 1350 nm": 5.5}, "mean_interband_ε2_from_800_to_2500_nm": 23}, "structure": {"cell": {"a": 11.784, "b": 4.158, "c": 8.496, "beta": 114.11}, "sites": [["Ca", "2a", 0, 0, 0], ["Ca", "4i", 0.1932, 0, 0.6551], ["In", "4i", 0.4699, 0, 0.6617], ["Ga", "4i", 0.3044, 0, 0.063]], "relaxed_in": "r²SCAN", "starting_structure": "a calculated one from the Alexandria database"}, "ground_state": {"method": "r²SCAN", "program": "dft", "energy_above_hull_meV_per_atom": 28, "magnetic_order": "none"}, "notes_on_the_results": {"notes": ["The free electrons' plasma energy is 3.37 eV (5.0 along b, 2.5 along c and 1.8 perpendicular to the bc plane). The plasmon is given for light polarised in the direction in which the crystal conducts best. With the transitions between bands, the lowest plasmon lies at 11.46 eV, where that polarisation's ε₁ rises through zero and ε₂, with the free electrons' part, is 0.26.", "For light polarised in the direction in which the crystal conducts best, the ε₂ of the transitions between bands is already over 1 at 0.3 eV, the lowest energy that is looked at, so no onset is given. A clear window, in which it stays under 1 just above the plasmon, is looked for only where the plasmon lies under 5 eV.", "At 633 nm, depending on the polarisation, the reflectance runs from 53 to 61%, a contrast of 8 points.", "The absorption of a small sphere of it in water has no strong, clear peak between 0.5 and 5 eV, but rises to 83 μm² per μm³ by 5 eV. The sphere's plasmon needs ε₁ near −3.5 and a small ε₂.", "From 0.41 eV to 0.84 eV the crystal is hyperbolic: ε₁ is negative for one polarisation and positive for another, and in both larger in size than ε₂. The loss matters least at 0.72 eV, where ε is −43 + 27i along b and 33 + 22i at 39° from a. Its lower end is set by the positive ε₁, and just beyond it ε is 19 + 20i at 36° from a. Its upper end is set by the positive ε₁, and just beyond it ε is 35 + 35i at 38° from a."]}, "run_times": {"this_property": ["r²SCAN single point with independent-particle optics (7 atoms, 375 k-points, 111 bands, k·p interpolation between the k-points): 1.8 min on 4 vCPUs (AMD EPYC)."]}}